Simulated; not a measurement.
{"formula": "KNiPS4", "space_group": "P4_2/mnm", "property": "spin–orbit splittings at the band edges", "method": {"name": "r²SCAN with spin–orbit coupling", "program": "dft", "known_error": "In our tests on 11 semiconductors with no atom heavier than tellurium, r²SCAN's split-off energies were typically 5% under the measured ones (in Carrier and Wei, arXiv:cond-mat/0403409), while its gaps are usually too narrow, and its spin splittings have had only one test against measurement (Sakano et al., arXiv:1205.3005)."}, "notes": ["The bands, and so the gap, were made self-consistent with spin–orbit coupling, with no atom moved.", "The crystal has an inversion, which with time reversal keeps every level twofold, so no band's spins are split.", "The remaining notes are on the crystal's structure and ground state.", "The gap in r²SCAN+rVV10 is typically 20 to 30% too narrow, by our tests."], "structure": {"cell": {"a": 8.243, "c": 10.558}, "sites": [["K", "4d", 0, 0.5, 0.25], ["Ni", "2a", 0, 0, 0], ["Ni", "2b", 0, 0, 0.5], ["P", "4f", 0.2495, 0.2495, 0], ["S", "8i", 0.2337, 0.4969, 0], ["S", "8j", 0.1354, 0.1354, 0.1463]], "relaxed_in": "r²SCAN+rVV10", "starting_structure": "a calculated one from the Materials Project"}, "values": {"r²SCAN_gap_without_the_coupling_eV": 1.2, "r²SCAN_gap_with_the_coupling_eV": 1.19, "valence_top_at": "M", "conduction_bottom_at": "Γ", "valence_spin_splitting_meV": 0, "valence_spin_splitting_coefficient_α_eV_Å": 0, "conduction_spin_splitting_meV": 0, "conduction_spin_splitting_coefficient_α_eV_Å": 0}, "ground_state": {"method": "r²SCAN+rVV10", "program": "dft", "energy_above_hull_meV_per_atom": 19, "magnetic_order": "none"}, "notes_on_the_results": {"notes": ["Without the coupling, neither edge is a threefold level that lies clear of the other bands, so no split-off energy is given."]}, "run_times": {"this_property": ["r²SCAN single point (28 atoms, 3×3×3 k-mesh): 17 s on 4 vCPUs (AMD EPYC).", "r²SCAN single point (28 atoms, 64 k-points): 12 s on 16 vCPUs (AMD EPYC).", "r²SCAN single point with band energies, 2 runs (28 atoms, 3×3×3 k-mesh): 13 s (bands at 14 k-points) and 17 s (bands at 26 k-points) on 16 vCPUs (AMD EPYC).", "r²SCAN+SOC single point with band energies (28 atoms, 3×3×3 k-mesh, with a search for the band edges over many further k-points): 30 s on 16 vCPUs (AMD EPYC).", "Together these used 20 vCPU-minutes."]}}